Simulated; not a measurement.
{"film": "amorphous In–Ta oxide (In:Ta = 5:1)", "defect": "one added H", "series": "Added H atoms in amorphous In–Ta oxide (In:Ta = 5:1), from site to site", "method": "Plane-wave PAW DFT in our DFT code, at the one k-point (¼, ¼, ¼) and at the film's own fixed lattice. r²SCAN found the structures, with the middle of a smooth cutoff at 330 eV in the searches and then at 540 eV. HSE06, DD-PBE0 and HISS are single points at those structures, at 510 eV. DD-PBE0 has 1/ε∞ = 0.243 of exact exchange, by the film's calculated ε∞, and HISS is a double range-separated hybrid. An even number of electrons was relaxed without spin, and then tested for a lower magnetic state in r²SCAN, but in the hybrids' single points only at saddles with a narrow gap, and where Ta has about a fifth or more of r²SCAN's highest filled level. \"HSE06, relaxed\" is no single point, but has each structure converged again in HSE06. At each charge DFT relaxed starting structures about the site, and for a full shell that stayed there a learned potential proposed more. The lowest form at the site was taken, which needn't be the lowest in the cell. Where hops were searched, it then settled, step by step, into any lower minimum that it reaches with its electrons kept, either over less than 0.2 eV or, if that minimum is no hop away, by a way no higher than its lowest hop. Values are for the settled form unless they say otherwise. No search was made for single electrons on one or two Ta ions, which r²SCAN may not hold. H was searched throughout one sphere, of radius 3.5 Å about an O, so its forms lie at different places. At +1 it's a hydroxyl. At −1 it was searched as H⁻ on metal, and separately as a hydroxyl beside two electrons that metals trap within 4.2 Å of the H, and a level takes the lower of those in each method unless it says otherwise. That second search mostly began by drawing two metals together as the O between them made way, or by making room for a lone pair on any Sn, Sb or Ge. It had no learned potential, hops or settling, so how fast its form arises is unknown, and charge 0 wasn't started from it. A hop moves an O or H by over 1.5 Å to another site, or changes what an H is bonded to. It keeps any trapped electrons at every minimum and saddle on its way, and in r²SCAN has a barrier back of at least 0.15 eV. Its barrier is r²SCAN's highest saddle over the start, with no zero-point energy or correction for images. Where it has several, those within 0.1 eV of that one were tested too, and some lower ones, as where its prefactor is large. Its rate adds the waiting time over any of them that lengthens the wait by a quarter or more in some method. An untested one may still be the slowest. A rate is along that one way, and counts no time in any minimum but the start. A hop's end may fall further. A single hop may be undone, so these aren't the activation energies of diffusion. Climbing-image nudged elastic bands (NEBs) ran towards the likeliest neighbouring minima. A saddle was sought at each hump, and any that converged was relaxed down both sides, until saddles, or NEBs with no hump, joined the two ends, or a few rounds had run. The lowest hops found are given, with each sort of end in turn. Rates are from harmonic transition-state theory with quantum modes and no thermal expansion, times Skodje and Truhlar's tunnelling factor for a parabolic barrier. A prefactor is one saddle's rate divided by exp(−barrier/kT), so it includes the zero-point energy, which the barrier leaves out. Every method's rate has r²SCAN's prefactor, in which any other mode within 15 cm⁻¹ of zero counts as 15. The modes are the whole cell's, at the lower cutoff. Structures and charges are r²SCAN's. A metal counts as bonded to O and to H within 2.65 and 2.45 Å for In and 2.6 and 2.3 Å for Ta. A bond to O is broken or made if it passes that by 0.15 Å on both sides. Coordinates are in Å from the O, the vacant site, the H or the middle of two H.", "film's_making": "The film is modelled by 6 cubic and periodic cells of 160 atoms, with no surface and no hydrogen of their own. They're fully oxidised (In at +3, Ta at +5), so no cation dopes them, and they have no carriers. A learned potential cooled each from a melt, at 30 K/ps from 1,900 to 700 K, at no pressure. Its cations began mixed at random, and cells so small can't show whether they would separate. r²SCAN relaxed the cells to zero pressure, though a cube keeps a shear stress, mostly of 1 to 2 GPa, and aged them: it put a vacancy (neutral, and +2) or a proton at each O, or a hydride beside each metal atom, relaxed, undid that and relaxed again, and kept forms that were over 0.04 eV lower with no O–O or metal–metal bond. A wider search can still find lower ones. A sputtered or ALD film isn't made so, and its structure may differ.", "known_errors": "A random sample of defects was repeated, across some tens of amorphous oxides of In or Sn with various other cations. At the same structures, 55 r²SCAN barriers differed in VASP by 0.04 eV (root mean square; 5% of their mean). Against the RPA at the same structures, 227 barriers differed by 14% of their mean in r²SCAN, 8% in HSE06, 7% in DD-PBE0 and 18% in HISS (root mean squares). On average r²SCAN's were 7% lower, and HISS's 7% higher. The following tests are of the same methods in amorphous In–Ga–Zn oxides, and not in this film. At 34 sites r²SCAN's search was repeated with twice the effort and another seed. Of their 50 lowest barriers, 37 stayed within 0.05 eV. The rest moved by a median of 24%, and three several-fold, mostly as the defect began in another form. At the full cutoff and with opposite finite differences, 12 hops' r²SCAN prefactors moved by 0.08 of a decade (root mean square; 20%), but the harmonic approximation itself wasn't tested. Converged again in cells eight times as large, in r²SCAN at the lower cutoff, 61 barriers moved by 0.10 eV (root mean square; 12% of their mean), and most where the defect rearranges the film widely. Nine more had saddles whose filled level lay over r²SCAN's conduction edge or within 0.3 eV of it, and at least four of those ionised. Even with their electrons kept at the defect, the nine fell by 25% on average (17% in HSE06 at those structures), and two by over 75%. ", "lab_check": "Nothing that this method gives for defects in this film has been checked against measurements. Against six measured amorphous oxides with Sn or Mg, HSE06's gaps were on average 31% too narrow, and HISS's and DD-PBE0's 12 and 15% off (root mean squares). What follows is of the same method in oxides of In, Ga and Zn alone. We found no measurement of single hops in a film, or of H⁻'s, so only H⁺'s long-range diffusion was tested. For H⁺ in crystalline In₂O₃, HSE06's diffusivity at 450 °C was 6 times the measured one, within our bar of 30 times, but its activation energy was 44% (0.21 eV) too high, which misses our bar of 25%. In amorphous InGaZnO₄, HSE06's diffusivity (a geometric mean of eight cells) was off from four measured ones by a factor of 12 (from the logarithms' root mean square), within the bar of 30, being about 12 times too low at 100 °C and 19 times too high at 400. Its activation energy was 54% (0.44 eV) over the slope through those four, which misses the bar of 25%, and the other methods' were 46 to 68% over. The search was widened after the first comparison, in which HSE06 had a factor of 14 and 61%. The four are from one study, by way of a later paper's figure, of films rich in H whose ratio we took to be 1:1:1, and don't lie on one line: deuterium's slope up to 200 °C is 0.89 eV, and H's from 300 °C is 1.29. In crystalline ZnO, where we set no bar as measured slopes disagree, HSE06's diffusivity at 300 °C was about 85 times two measured ones, which traps may lower. Models of films' anneals and transistors' drift that were built on like calculations have missed their tests against measurements.", "cell": {"atoms": "In50 Ta10 O100", "side_Å": 12.94, "film's_density_g/cm³": 7.25}, "site": "cell 5, site 77, an O that was chosen at random, apart from its cell's others", "charges": [{"charge": "+1", "start": {"hydrogen_is": "a hydroxyl", "hydrogen": [{"nearest_O_Å": 0.995, "next_O_Å": 1.73, "between_those_O_Å": 2.7, "nearest_O's_metals": "In at 2.11 Å (5 O), Ta at 2.16 Å (5 O)", "Bader_charge_e": 0.63}]}, "search": "33 relaxations at neighbouring places, 54 NEBs and 66 saddles", "hops": [{"hop": "the proton moves to another O", "saddles_on_the_way": 1, "H_moves_Å": [1.19], "film's_change": {"furthest_move": "O by 0.50 Å", "bonds_made": "3 In–O"}, "saddle": {"its_unstable_mode_moves_most": "H", "hydrogen": [{"nearest_O_Å": 1.228, "next_O_Å": 1.25, "between_those_O_Å": 2.47, "nearest_O's_metals": "Ta at 2.05 Å (5 O), In at 2.09 Å (5 O)", "Bader_charge_e": 0.62}], "atoms_within_3.5_Å_of_the_moving_H_xyz": "H 0.00 0.00 0.00; O 0.70 -0.28 -0.97; O -0.75 0.07 0.99; In 0.50 -1.38 2.02; O -0.53 2.37 -0.85; In -2.24 1.40 -0.28; O -0.79 -2.49 -1.07; In 2.62 0.54 -1.00; Ta 0.52 -1.76 -2.37; In -2.46 -2.00 0.23; O 2.23 -0.24 2.37; O 0.47 2.31 2.34; Ta -1.15 1.30 2.88; O -1.09 -2.75 1.62; O 1.74 -2.82 0.97; O 2.63 2.27 0.32", "imaginary_wavenumber_cm⁻¹": 1064}, "end": {"hydrogen_is": "a hydroxyl", "hydrogen": [{"nearest_O_Å": 0.982, "next_O_Å": 1.98, "between_those_O_Å": 2.81, "nearest_O's_metals": "In at 2.19 Å (6 O), Ta at 2.27 Å (6 O), In at 2.50 Å (5 O)", "Bader_charge_e": 0.62}]}, "end_over_the_start_eV": {"r²SCAN": 0.13, "HSE06": 0.07, "DD-PBE0": 0.07, "HISS": -0.03, "HSE06, relaxed": 0.08}, "barrier_eV": {"r²SCAN": 0.37, "HSE06": 0.38, "DD-PBE0": 0.39, "HISS": 0.4, "HSE06, relaxed": 0.4}, "barrier's_range_across_methods": {"eV": 0.03, "percent_of_their_mean": 8}, "zero-point_change_eV": -0.12, "rates": {"100 °C": {"prefactor_THz": 180.0, "log10_of_the_rate_per_second": {"r²SCAN": 9.3, "HSE06": 9.1, "DD-PBE0": 9.1, "HISS": 8.9, "HSE06, relaxed": 8.9}, "range_in_decades": 0.4, "H's_rate_over_D's": 4.7}, "250 °C": {"prefactor_THz": 49.0, "log10_of_the_rate_per_second": {"r²SCAN": 10.2, "HSE06": 10.0, "DD-PBE0": 10.0, "HISS": 9.9, "HSE06, relaxed": 9.9}, "range_in_decades": 0.3, "H's_rate_over_D's": 2.9}, "400 °C": {"prefactor_THz": 26.0, "log10_of_the_rate_per_second": {"r²SCAN": 10.7, "HSE06": 10.6, "DD-PBE0": 10.5, "HISS": 10.5, "HSE06, relaxed": 10.4}, "range_in_decades": 0.2, "H's_rate_over_D's": 2.3}}}, {"hop": "the proton moves to another O", "saddles_on_the_way": 5, "at_the_highest": "H turns on its O", "H_moves_Å": [3.52], "film's_change": {"furthest_move": "O by 2.02 Å", "move_over_0.5_Å": "5 O, 2 In and 1 Ta", "bonds_broken": "7 In–O", "bonds_made": "8 In–O and 1 Ta–O"}, "saddle": {"its_unstable_mode_moves_most": "H", "hydrogen": [{"nearest_O_Å": 0.966, "next_O_Å": 2.25, "between_those_O_Å": 3.16, "nearest_O's_metals": "In at 2.08 Å (5 O), Ta at 2.13 Å (5 O)", "Bader_charge_e": 0.56}], "atoms_within_3.5_Å_of_the_moving_H_xyz": "H 0.00 0.00 0.00; O -0.10 0.57 -0.77; O 0.63 -1.81 1.17; O -1.81 -1.44 -0.79; In -0.67 -0.44 2.32; Ta -0.57 -0.92 -2.22; In 1.71 1.59 -0.88; O 0.94 -1.78 -1.82; O -2.10 0.97 1.55; O 1.06 0.70 2.61; O 3.06 0.36 0.10; In -1.12 -3.11 0.51; O -2.20 -1.86 1.87", "imaginary_wavenumber_cm⁻¹": 272}, "end": {"hydrogen_is": "a hydroxyl", "hydrogen": [{"nearest_O_Å": 0.975, "next_O_Å": 1.92, "between_those_O_Å": 2.79, "nearest_O's_metals": "Ta at 2.22 Å (6 O), In at 2.28 Å (6 O), Ta at 2.30 Å (6 O)", "Bader_charge_e": 0.6}]}, "end_over_the_start_eV": {"r²SCAN": -0.2, "HSE06": -0.17, "DD-PBE0": -0.18, "HISS": -0.22, "HSE06, relaxed": -0.14}, "barrier_eV": {"r²SCAN": 0.59, "HSE06": 0.55, "DD-PBE0": 0.56, "HISS": 0.49, "HSE06, relaxed": 0.55}, "barrier's_range_across_methods": {"eV": 0.1, "percent_of_their_mean": 19}, "zero-point_change_eV": 0.0, "other_saddles_that_slow_it": [{"over_r²SCAN's_highest_eV": {"r²SCAN": -0.03, "HSE06": -0.07, "DD-PBE0": -0.07, "HISS": -0.1}, "imaginary_wavenumber_cm⁻¹": 78, "zero-point_change_eV": 0.03, "prefactor_THz": {"100 °C": 1.2, "250 °C": 1.6, "400 °C": 1.8}}, {"over_r²SCAN's_highest_eV": {"r²SCAN": -0.1, "HSE06": -0.02, "DD-PBE0": -0.03, "HISS": 0.08}, "imaginary_wavenumber_cm⁻¹": 1039, "zero-point_change_eV": -0.12, "prefactor_THz": {"100 °C": 490.0, "250 °C": 150.0, "400 °C": 84.0}}, {"over_r²SCAN's_highest_eV": {"r²SCAN": -0.23, "HSE06": -0.2, "DD-PBE0": -0.21, "HISS": -0.19}, "imaginary_wavenumber_cm⁻¹": 53, "zero-point_change_eV": 0.01, "prefactor_THz": {"100 °C": 1.2, "250 °C": 1.4, "400 °C": 1.6}}], "rates": {"100 °C": {"prefactor_THz": 17.0, "log10_of_the_rate_per_second": {"r²SCAN": 4.3, "HSE06": 5.4, "DD-PBE0": 5.3, "HISS": 6.2, "HSE06, relaxed": 5.4}, "range_in_decades": 1.9, "H's_rate_over_D's": 0.9}, "250 °C": {"prefactor_THz": 19.0, "log10_of_the_rate_per_second": {"r²SCAN": 6.7, "HSE06": 7.4, "DD-PBE0": 7.3, "HISS": 8.0, "HSE06, relaxed": 7.4}, "range_in_decades": 1.4, "H's_rate_over_D's": 0.9}, "400 °C": {"prefactor_THz": 21.0, "log10_of_the_rate_per_second": {"r²SCAN": 7.9, "HSE06": 8.5, "DD-PBE0": 8.5, "HISS": 9.0, "HSE06, relaxed": 8.5}, "range_in_decades": 1.0, "H's_rate_over_D's": 1.0}}, "notes": ["Its rates, and H's over D's (in r²SCAN), count the other saddles given too, while the barrier and the prefactor beside them are those of r²SCAN's highest alone. A height over it is from single points at both saddles, as the search left them, with spin tested only at a narrow gap. Relaxed HSE06 takes HSE06's."]}, {"hop": "the proton moves to another O", "saddles_on_the_way": 2, "H_moves_Å": [3.42], "film's_change": {"furthest_move": "O by 0.52 Å", "move_over_0.5_Å": "1 O", "bonds_made": "3 In–O"}, "saddle": {"its_unstable_mode_moves_most": "H", "hydrogen": [{"nearest_O_Å": 1.182, "next_O_Å": 1.27, "between_those_O_Å": 2.41, "nearest_O's_metals": "Ta at 2.10 Å (6 O), In at 2.23 Å (5 O), In at 2.33 Å (6 O)", "Bader_charge_e": 0.62}], "atoms_within_3.5_Å_of_the_moving_H_xyz": "H 0.00 0.00 0.00; O 0.12 -0.86 0.80; O -0.51 1.00 -0.60; In -1.18 0.55 1.93; O 0.45 -0.89 -2.15; Ta -1.07 0.02 -2.36; In 0.99 2.39 -0.94; O -2.46 -0.72 -1.13; O 2.53 1.26 -0.04; In -1.68 -2.25 0.30; O 0.55 1.61 2.46; Ta 1.59 -2.30 1.26; O 2.12 -2.29 -0.66; O -2.72 -0.92 1.59; In 2.45 0.83 2.02", "imaginary_wavenumber_cm⁻¹": 924}, "end": {"hydrogen_is": "a hydroxyl", "hydrogen": [{"nearest_O_Å": 0.99, "next_O_Å": 1.74, "between_those_O_Å": 2.68, "nearest_O's_metals": "Ta at 2.18 Å (6 O), In at 2.33 Å (6 O), In at 2.38 Å (6 O)", "Bader_charge_e": 0.62}]}, "end_over_the_start_eV": {"r²SCAN": 0.34, "HSE06": 0.34, "DD-PBE0": 0.34, "HISS": 0.31, "HSE06, relaxed": 0.33}, "barrier_eV": {"r²SCAN": 0.72, "HSE06": 0.72, "DD-PBE0": 0.72, "HISS": 0.75, "HSE06, relaxed": 0.72}, "barrier's_range_across_methods": {"eV": 0.04, "percent_of_their_mean": 5}, "zero-point_change_eV": -0.11, "other_saddles_that_slow_it": [{"over_r²SCAN's_highest_eV": {"r²SCAN": -0.12, "HSE06": -0.17, "DD-PBE0": -0.17, "HISS": -0.26}, "imaginary_wavenumber_cm⁻¹": 272, "zero-point_change_eV": 0.0, "prefactor_THz": {"100 °C": 17.0, "250 °C": 19.0, "400 °C": 21.0}}], "rates": {"100 °C": {"prefactor_THz": 230.0, "log10_of_the_rate_per_second": {"r²SCAN": 4.5, "HSE06": 4.6, "DD-PBE0": 4.6, "HISS": 4.2, "HSE06, relaxed": 4.6}, "range_in_decades": 0.4, "H's_rate_over_D's": 3.5}, "250 °C": {"prefactor_THz": 75.0, "log10_of_the_rate_per_second": {"r²SCAN": 6.8, "HSE06": 6.9, "DD-PBE0": 6.9, "HISS": 6.6, "HSE06, relaxed": 6.9}, "range_in_decades": 0.3, "H's_rate_over_D's": 2.4}, "400 °C": {"prefactor_THz": 43.0, "log10_of_the_rate_per_second": {"r²SCAN": 8.1, "HSE06": 8.2, "DD-PBE0": 8.2, "HISS": 8.0, "HSE06, relaxed": 8.2}, "range_in_decades": 0.2, "H's_rate_over_D's": 2.0}}, "notes": ["Its rates, and H's over D's (in r²SCAN), count the other saddle given too, while the barrier and the prefactor beside them are those of r²SCAN's highest alone. A height over it is from single points at both saddles, as the search left them, with spin tested only at a narrow gap. Relaxed HSE06 takes HSE06's."]}], "notes": ["It also shifts to and from a neighbouring place, over less than 0.2 eV and with too low a barrier back to count as a hop."]}, {"charge": "−1", "start": {"hydrogen_is": "H on metal", "hydrogen": [{"nearest_O_Å": 2.569, "its_metals": "In at 1.84 Å (4 O), In at 2.13 Å (5 O)", "Bader_charge_e": -0.44}]}, "search": "22 relaxations at neighbouring places, 14 NEBs and 14 saddles", "ionising": "It can give electrons to the conduction band, as it becomes a hydroxyl. In r²SCAN the lowest such way found has its top 1.19 eV over the start. That is only an upper bound, and has no rate, since the band lies well over its true edge at this k-point.", "hops": [{"hop": "H moves among the metals", "saddles_on_the_way": 1, "H_moves_Å": [3.23], "film's_change": {"furthest_move": "O by 0.80 Å", "move_over_0.5_Å": "3 O and 1 In", "bonds_broken": "3 In–O and 1 Ta–O", "bonds_made": "2 In–O"}, "saddle": {"its_unstable_mode_moves_most": "H", "hydrogen": [{"nearest_O_Å": 2.478, "its_metals": "Ta at 1.93 Å (5 O)", "Bader_charge_e": -0.55}], "atoms_within_3.5_Å_of_the_moving_H_xyz": "H 0.00 0.00 0.00; Ta 1.68 -0.78 0.54; O -0.10 2.37 -0.73; O 2.30 0.48 -0.85; O 0.40 -1.74 1.78; O 1.07 -2.17 -0.76; O -2.48 0.45 -0.52; In 0.76 1.23 -2.27; O 2.04 0.37 2.12; In -2.22 -0.91 -2.05; In -0.55 -3.23 0.34; O -0.81 0.18 -3.32; In -2.21 2.51 -0.72; O -2.26 -2.10 1.52; In -1.26 -1.06 3.08", "imaginary_wavenumber_cm⁻¹": 152}, "end": {"hydrogen_is": "H on metal", "hydrogen": [{"nearest_O_Å": 2.328, "its_metals": "In at 1.91 Å (5 O), In at 1.91 Å (4 O)", "Bader_charge_e": -0.43}]}, "end_over_the_start_eV": {"r²SCAN": 0.54, "HSE06": 0.48, "DD-PBE0": 0.48, "HISS": 0.46, "HSE06, relaxed": 0.47}, "barrier_eV": {"r²SCAN": 1.06, "HSE06": 1.02, "DD-PBE0": 1.02, "HISS": 0.96, "HSE06, relaxed": 0.99}, "barrier's_range_across_methods": {"eV": 0.1, "percent_of_their_mean": 10}, "zero-point_change_eV": -0.03, "rates": {"100 °C": {"prefactor_THz": 93.0, "log10_of_the_rate_per_second": {"r²SCAN": -0.4, "HSE06": 0.2, "DD-PBE0": 0.2, "HISS": 1.0, "HSE06, relaxed": 0.7}, "range_in_decades": 1.4, "H's_rate_over_D's": 1.2}, "250 °C": {"prefactor_THz": 84.0, "log10_of_the_rate_per_second": {"r²SCAN": 3.7, "HSE06": 4.1, "DD-PBE0": 4.1, "HISS": 4.7, "HSE06, relaxed": 4.4}, "range_in_decades": 1.0, "H's_rate_over_D's": 1.2}, "400 °C": {"prefactor_THz": 81.0, "log10_of_the_rate_per_second": {"r²SCAN": 6.0, "HSE06": 6.3, "DD-PBE0": 6.3, "HISS": 6.7, "HSE06, relaxed": 6.5}, "range_in_decades": 0.8, "H's_rate_over_D's": 1.2}}}, {"hop": "H moves among the metals", "saddles_on_the_way": 1, "H_moves_Å": [4.55], "film's_change": {"furthest_move": "O by 0.92 Å", "move_over_0.5_Å": "5 O and 2 In", "bonds_broken": "3 In–O", "bonds_made": "3 In–O"}, "saddle": {"its_unstable_mode_moves_most": "H", "hydrogen": [{"nearest_O_Å": 2.357, "its_metals": "In at 1.73 Å (4 O)", "Bader_charge_e": -0.33}], "atoms_within_3.5_Å_of_the_moving_H_xyz": "H 0.00 0.00 0.00; In 0.16 -1.46 0.91; O -2.14 -0.61 -0.78; O -1.00 2.10 -0.75; O 2.22 -1.04 0.24; O 0.95 1.81 1.97; In 2.16 -0.49 -1.80; Ta -2.61 1.15 -0.64; O -0.66 -0.85 2.84; O 0.60 -1.68 -2.56; O 1.61 1.42 -2.28; In 2.80 0.58 1.46; In -0.07 3.23 0.78; In -1.53 -1.40 -2.66; O -1.23 -3.06 0.96", "imaginary_wavenumber_cm⁻¹": 41}, "end": {"hydrogen_is": "H on metal", "hydrogen": [{"nearest_O_Å": 2.457, "its_metals": "Ta at 2.00 Å (4 O), In at 2.11 Å (4 O)", "Bader_charge_e": -0.56}]}, "end_over_the_start_eV": {"r²SCAN": 0.47, "HSE06": 0.47, "DD-PBE0": 0.46, "HISS": 0.5}, "barrier_eV": {"r²SCAN": 1.53, "HSE06": 1.56, "DD-PBE0": 1.56, "HISS": 1.74, "HSE06, relaxed": 1.55}, "barrier's_range_across_methods": {"eV": 0.21, "percent_of_their_mean": 13}, "zero-point_change_eV": -0.02, "rates": {"100 °C": {"prefactor_THz": 36.0, "log10_of_the_rate_per_second": {"r²SCAN": -7.1, "HSE06": -7.6, "DD-PBE0": -7.5, "HISS": -9.9, "HSE06, relaxed": -7.3}, "range_in_decades": 2.8, "H's_rate_over_D's": 1.0}, "250 °C": {"prefactor_THz": 37.0, "log10_of_the_rate_per_second": {"r²SCAN": -1.2, "HSE06": -1.5, "DD-PBE0": -1.4, "HISS": -3.2, "HSE06, relaxed": -1.3}, "range_in_decades": 2.0, "H's_rate_over_D's": 1.0}, "400 °C": {"prefactor_THz": 38.0, "log10_of_the_rate_per_second": {"r²SCAN": 2.1, "HSE06": 1.9, "DD-PBE0": 1.9, "HISS": 0.6, "HSE06, relaxed": 2.0}, "range_in_decades": 1.6, "H's_rate_over_D's": 1.0}}, "notes": ["At the end, relaxing in HSE06 led to another structure, with a move of 0.9 Å, so that has no value."]}]}], "note_on_the_runs": "A run of rough relaxations has up to four, with the time of all and the steps of the longest.", "run_times": ["rough r²SCAN relaxations of a search, in our DFT code, 15 runs (161 atoms): 445 to 1,903 s each on 4 vCPUs (AMD EPYC, Intel Xeon).", "rough r²SCAN bands, with their saddles and descents, in our DFT code, 68 runs (161 atoms): 264 to 7,423 s each on 4 vCPUs (AMD EPYC, Intel Xeon).", "r²SCAN saddle search and single point, in our DFT code, 6 runs (161 atoms): 315 to 784 s each on 8 vCPUs (AMD EPYC, Intel Xeon).", "single points in HSE06, DD-PBE0, HISS, with the search for lower states, in our DFT code, 10 runs (161 atoms): 44 to 78 s each on one H100.", "HSE06 saddle search and single point, in our DFT code, 5 runs (161 atoms): 33 to 69 s each on one H100.", "r²SCAN relaxation and single point, in our DFT code, 5 runs (161 atoms): 287 to 409 s each on 8 vCPUs (AMD EPYC, Intel Xeon).", "HSE06 relaxation and single point, in our DFT code, 5 runs (161 atoms): 25 to 35 s each on one H100.", "the whole cell's rough r²SCAN force constants, by finite differences, in our DFT code, 10 runs (161 atoms): 185 to 246 s each on one H100.", "single points in r²SCAN, HSE06, DD-PBE0, HISS, with the search for lower states, in our DFT code, 5 runs (161 atoms): 52 to 66 s each on one H100."]}